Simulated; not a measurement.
{"formula": "Li2SrCdCl6", "space_group": "C2/c", "property": "band gap", "method": {"name": "HSE06, without phonons or spin–orbit coupling, but for the values that name the coupling", "program": "dft"}, "notes": ["HSE06's band edges were sought on its k-mesh, at points where the ground state's bands lie at or near their edges, and where its own levels pointed to a narrower gap. So a place that symmetry doesn't fix is usually taken from those bands, and is only rough.", "Coordinates of k are in the reciprocal axes of the conventional cell."], "values": {"band_gap_eV": 5.55, "gap_type": "indirect, but nearly direct", "valence_top_at": "near k = (0.77, 0.02, −0.38)", "conduction_bottom_at": "Γ", "least_direct_gap_eV": 5.57, "least_direct_gap_at": "Γ", "band_gap_with_spin_orbit_eV": 5.55}, "structure": {"cell": {"a": 12.127, "b": 11.896, "c": 7.016, "beta": 100.7}, "sites": [["Li", "8f", 0.1774, 0.0813, 0.2998], ["Sr", "4e", 0, 0.4002, 0.25], ["Cd", "4e", 0, 0.7877, 0.25], ["Cl", "8f", 0.1223, 0.2342, 0.0898], ["Cl", "8f", 0.1201, 0.4026, 0.6447], ["Cl", "8f", 0.1395, 0.084, 0.6193]], "relaxed_in": "r²SCAN+rVV10", "starting_structure": "a calculated one from the Alexandria database"}, "ground_state": {"method": "r²SCAN+rVV10", "program": "dft", "energy_above_hull_meV_per_atom": 63, "band_gap_eV": 4.71, "magnetic_order": "none"}, "notes_on_the_results": {"notes": ["Spin–orbit coupling doesn't change the gap in r²SCAN on this structure, and so is taken not to change HSE06's."], "on_the_method": {"known_error": "In our tests on ten ionic halides to which it gave 4 to 6 eV, HSE06 was 1.1 to 2.6 eV narrower than the measured band gap."}}, "run_times": {"this_property": ["HSE06 single point with band energies (20 atoms, 12 k-points, bands at 5 k-points): 28 s on 16 vCPUs (Intel Xeon).", "r²SCAN single point (20 atoms, 24 k-points): 20 s on 4 vCPUs (Intel Xeon).", "r²SCAN single point (20 atoms, 90 k-points): 15 s on 16 vCPUs (Intel Xeon).", "r²SCAN single point with band energies, 4 runs (20 atoms, 24 k-points): from 7 s (bands at 15 k-points) to 16 s (bands at 20 k-points) on 16 vCPUs, summing to 44 s.", "r²SCAN+SOC single point with band energies (20 atoms, 24 k-points, with a search for the band edges over many further k-points): 29 s on 16 vCPUs (Intel Xeon).", "Together these used 32 vCPU-minutes.", "Of these, the runs added for a study of the band edges with spin–orbit coupling (methods run: r²SCAN, r²SCAN+SOC) used 25 vCPU-minutes.", "A calculation may also rest on runs that weren't added for it."]}}